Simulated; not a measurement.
{"formula": "MgSc2F8", "space_group": "C2/m", "property": "orbital make-up of the electronic states", "method": {"name": "r²SCAN, with Löwdin's projections of the states", "program": "our DFT code", "known_error": "In our tests on 61 crystals, our DFT code and VASP agreed within 0.05 eV on a centre and 1 point on a share nine times in ten, but another choice of orbitals often changes a share by 10 to 60% of itself, and typically moves a centre by 0.1 eV, or by 0.3 for an early metal's d and 0.7 for a metal's p."}, "notes": ["Our DFT code projects the states on free atoms' orbitals, made orthogonal by Löwdin's method, and our own script averages over energy, so counts and shares are approximate.", "A shell's centre is the mean energy of the middle 80% of its filled states, over all its element's atoms, and its marks are the means around their 10% and 90% points. Its count includes its share of the bonds, so a formally empty shell has one too.", "What a shell has below the lowest energy that is counted, as in the 2s bands of N, O and F, is left out, so its count can be short.", "Energies are from the valence-band top, and states are counted down to −12 eV. A shell may have gaps between its marks, so its centre is a mean and needn't be a level. Weight in a distant band can pull a mark far out, and the centre too.", "The shares of the highest filled and the lowest empty state are means over any states that are degenerate with them. Those within 0.3 eV can differ, since a flatter band nearby can outweigh that state.", "The rest of the states lies in shells that aren't named, such as most elements' outer s, or in no orbital, as between the atoms. Most metals' empty p shells aren't projected on, so their neighbours' counts and shares take in part of that weight.", "The d shell of Sc is wide enough to take in part of the neighbours' states, so its weight in the filled states can be too high.", "The remaining notes are on the crystal's structure and ground state.", "The gap of a halide in r²SCAN is typically 25 to 35% too narrow, by our tests."], "values": {"filled_shells": {"Sc 3d": {"electrons_per_atom": 1.0, "centre_eV": -2.44, "lower_mark_eV": -3.5, "upper_mark_eV": -1.1}, "F 2p": {"electrons_per_atom": 5.6, "centre_eV": -1.7, "lower_mark_eV": -3.2, "upper_mark_eV": -0.4}}, "shares_within_0.3_eV_of_the_valence_band_top_percent": {"F 2p": 99, "Sc 3d": 1}, "shares_within_0.3_eV_of_the_conduction_band_bottom_percent": {"Sc 3d": 91, "F 2p": 6, "the rest": 3}, "shares_of_the_highest_filled_state_percent": {"F 2p": 100}, "shares_of_the_lowest_empty_state_percent": {"Sc 3d": 94, "F 2p": 3, "the rest": 3}}, "structure": {"cell": {"a": 8.564, "b": 6.492, "c": 4.845, "beta": 105.91}, "sites": [["Mg", "2a", 0, 0, 0], ["Sc", "4i", 0.3207, 0, 0.5758], ["F", "4i", 0.1513, 0, 0.776], ["F", "4i", 0.4321, 0, 0.2431], ["F", "8j", 0.146, 0.1954, 0.2801]], "relaxed_in": "r²SCAN", "starting_structure": "a calculated one from the Alexandria database"}, "ground_state": {"method": "r²SCAN", "program": "our DFT code", "energy_above_hull_meV_per_atom": 30, "magnetic_order": "none"}, "run_times": {"this_property": ["Our DFT code, r²SCAN single point with density of states (11 atoms, 150 k-points, 1,452-point k-mesh for the density of states): 18 s on 16 vCPUs (AMD EPYC)."]}}